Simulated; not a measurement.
{"material": "amorphous SiO₂/largely crystalline HfO₂ with an oxide layer of 75% Y and 25% P", "family": "dipole layers between amorphous silica and largely crystalline hafnia", "design": {"dopant": "P", "codopant": "Y", "share": 75}, "added_cations_1e14_per_cm2": {"P": 1.81, "Y": 5.44}, "method": "Learned potentials made this structure. NEP89 quenched the two films, and PET-MAD relaxed them, and then, with every mass set to 25 u, melted the middle of the stack at 5000 K, held it at 3200 K for 4.5 ps, cooled it to 1400 K in 9 ps and then to 100 K, and relaxed it. r²SCAN at 500 eV (PAW, Γ point, dipole correction) then relaxed it for up to 12 steps, towards 0.12 eV/Å. Atoms tagged 0 stayed where the potentials put them, and those tagged 2 moved as one body. The undoped stacks' and crystalline oxides' values were calculated beforehand in the DFT code, with the same PAW files. A threshold shift is the vacuum step of a blank, which is the same stack with a layer of HfO₂, less this stack's. In trials with P alone, no chain of bonds joined the silica to the hafnia in 3 of 16 cells. The shift of such a cell is that of two separate faces with the oxide between them, and not of a bonded gate stack.", "check_against_measurements": "This method missed its check: for six elements, differences between mean shifts were 0.32 V off, where 0.25 was allowed and predicting no change gives 0.44. That supports a large change's direction, and not its size. The other quantities are unchecked. No measured shift was compared for P. Measured with Y alone, in other stacks: −0.14 V for 0.1 nm of its oxide, and −0.22 V for 0.7 nm (Zheng et al., IEEE Transactions on Electron Devices, 2022).", "limits": "There is no silicon channel, gate metal or fixed charge, and the layer was put at the interface by hand. The potentials have no explicit long-range electrostatics. PET-MAD's energies favour large dipoles more than r²SCAN's do, so it probably exaggerates differences between layers. The slab's free faces can set its gap. The melt's height is fixed by an assumed volume for each oxide, which the added thickness mostly repeats.", "note": "This is one small glass. Its step scatters from glass to glass by 0.6 to 1.2 V, depending on the layer, so only the mean of many is a prediction. A state's shares are as the DFT code divides it among the atoms, and another division would give other shares.", "zero_of_the_shifts": "The blank only adds HfO₂ to HfO₂, which should shift nothing, yet its vacuum step lies 0.26 ± 0.05 V from that of the stack with no layer, for an unknown cause. So the zero of these shifts is unsure by about that much, and those from the blank were mostly more negative than the measured ones.", "threshold_shift_of_all_cells_V": {"mean": -0.339, "standard_error": 0.076, "cells": 128, "mean_from_the_stack_with_no_layer": -0.074}, "r2SCAN": {"vacuum_step_hafnia_less_silica_eV": -2.767, "slab_gap_eV": 3.334, "highest_filled_state_shares": {"O": 0.96, "Si": 0.04, "Hf": 0.0, "Y": 0.01, "P": 0.0}, "lowest_empty_state_shares": {"O": 0.4, "Si": 0.0, "Hf": 0.6, "Y": 0.01, "P": 0.0}, "threshold_shift_V": 0.909, "largest_force_left_eV_per_angstrom": 0.097, "dopants": {"P": {"effective_coordination_number": 3.95, "oxygen_bond_angstrom": 1.537, "share_of_its_oxygens_on_Si": 0.0, "share_of_its_oxygens_on_Hf": 0.75}, "Y": {"effective_coordination_number": 5.08, "oxygen_bond_angstrom": 2.25, "share_of_its_oxygens_on_Si": 0.35, "share_of_its_oxygens_on_Hf": 0.65}}, "Si_O_Si_bridges": 42, "oxygens_on_one_Si": 12, "O_O_bonds": 0}, "structure_from_the_learned_potentials": {"cell_angstrom": [10.5, 10.5, 30.0], "elements": "O O Si O Si O O O O O Si Si O O O O O O O Si O O Si O O O O O Si O O O O Si O Si O Si O O Si O O O Si O O O Si O Si Si Si Si Si O O O O O O O O O Si Si Si Si O Si O Si Hf O O O Hf Hf O O O O O O Hf Hf O O O O O O O O O O O O O O O Hf Hf O O Hf Hf O O Hf Hf O O O Hf O O Hf Hf Hf O Hf O O O O O Hf O O Hf Hf O Hf O O O O Hf Hf O O Hf Hf O Y O O Y O Y O O O O Y Y O O O O P P O O Y", "tags": "0001001101111000001110110011010100000101011001001011111111001111100000001122122121212221211112212222221121111222212211221121211222112111121211121111111111111111111111", "positions_angstrom": [[3.497, 2.172, 6.463], [4.709, 10.22, 8.79], [0.591, 2.062, 8.825], [7.479, 2.587, 9.531], [2.102, 1.363, 6.473], [1.678, 7.81, 5.365], [0.734, 2.078, 10.425], [3.688, 3.528, 12.107], [9.574, 1.588, 8.481], [8.713, 0.456, 10.641], [7.056, 4.076, 9.937], [9.716, 5.141, 11.454], [5.916, 4.171, 11.058], [1.025, 2.388, 5.808], [9.637, 4.157, 6.556], [4.038, 8.484, 6.017], [7.383, 0.137, 8.432], [5.687, 0.768, 6.623], [4.818, 8.303, 10.987], [4.552, 4.814, 11.642], [9.417, 6.378, 12.562], [10.448, 8.305, 9.098], [4.742, 0.998, 9.829], [10.467, 5.967, 10.286], [1.365, 6.654, 7.746], [8.922, 6.267, 8.177], [8.384, 7.577, 10.47], [2.352, 7.855, 10.004], [2.509, 8.99, 6.123], [9.501, 9.189, 12.3], [2.26, 10.498, 5.598], [3.418, 1.273, 10.76], [4.19, 7.248, 8.394], [8.236, 1.189, 9.3], [9.948, 6.637, 5.83], [6.011, 10.142, 7.764], [7.526, 5.428, 6.136], [3.928, 7.378, 10.038], [5.747, 3.474, 6.538], [2.652, 2.734, 15.782], [4.978, 2.168, 7.078], [9.666, 7.628, 15.123], [0.078, 3.954, 12.137], [4.911, 2.234, 8.721], [9.001, 5.64, 6.685], [7.413, 7.763, 13.053], [5.216, 6.1, 6.498], [1.629, 1.094, 8.022], [0.551, 2.394, 11.978], [0.963, 3.523, 8.185], [4.835, 6.573, 14.302], [9.533, 7.026, 9.443], [0.41, 8.648, 15.176], [3.446, 1.921, 12.278], [8.665, 7.819, 12.049], [3.903, 5.803, 10.554], [4.814, 5.673, 12.985], [1.856, 1.948, 12.818], [6.573, 4.87, 8.591], [2.074, 9.091, 7.676], [7.623, 0.427, 13.158], [5.901, 0.698, 10.88], [9.87, 1.484, 12.688], [2.678, 6.455, 18.711], [8.893, 0.21, 12.207], [6.244, 4.941, 6.984], [4.938, 7.596, 7.026], [1.471, 7.997, 8.671], [6.199, 8.6, 7.298], [1.042, 6.544, 6.147], [1.518, 5.007, 5.863], [0.704, 3.779, 6.583], [9.642, 9.021, 20.437], [4.823, 0.284, 20.769], [6.266, 6.506, 22.82], [9.766, 3.982, 22.63], [6.279, 9.085, 20.48], [8.015, 5.39, 23.112], [8.011, 9.269, 24.565], [0.867, 5.559, 16.797], [6.266, 3.981, 22.628], [8.11, 4.934, 21.0], [2.765, 6.505, 22.821], [4.353, 1.071, 13.294], [4.515, 5.391, 23.112], [1.014, 0.143, 23.097], [8.018, 6.83, 24.632], [4.661, 2.754, 20.242], [9.764, 1.262, 22.812], [7.775, 7.719, 20.18], [4.742, 3.693, 17.326], [6.018, 10.214, 16.123], [9.832, 5.746, 18.898], [4.513, 9.27, 24.569], [4.515, 6.83, 24.635], [1.264, 5.357, 20.986], [6.262, 9.233, 22.616], [4.513, 4.016, 24.581], [9.765, 6.508, 22.81], [4.513, 1.574, 24.626], [9.766, 9.236, 22.614], [6.266, 7.98, 24.202], [1.29, 1.24, 15.726], [6.298, 9.511, 18.548], [2.765, 9.231, 22.615], [0.842, 7.155, 18.201], [9.961, 4.362, 20.491], [6.621, 2.556, 15.633], [9.637, 8.361, 18.491], [1.014, 5.39, 23.11], [9.766, 7.978, 24.197], [1.016, 4.017, 24.582], [1.014, 1.574, 24.628], [8.277, 4.45, 14.144], [2.765, 7.979, 24.203], [2.764, 1.257, 22.81], [8.531, 5.486, 16.612], [3.19, 8.557, 15.506], [9.765, 2.724, 24.21], [6.265, 2.723, 24.208], [8.361, 4.632, 10.756], [0.72, 1.638, 19.324], [8.014, 4.016, 24.584], [0.838, 2.868, 20.988], [2.763, 3.981, 22.626], [4.595, 8.008, 20.566], [1.8, 3.632, 18.678], [4.513, 0.141, 23.096], [1.01, 6.829, 24.632], [6.264, 1.258, 22.814], [8.245, 6.364, 14.487], [2.637, 3.706, 20.499], [8.014, 1.574, 24.63], [2.895, 7.082, 20.585], [2.98, 0.019, 15.666], [8.011, 10.217, 20.957], [0.278, 0.12, 20.494], [1.014, 9.269, 24.568], [10.009, 4.228, 17.183], [8.015, 0.144, 23.097], [4.566, 1.037, 18.339], [4.118, 5.287, 20.917], [8.084, 6.921, 18.313], [2.765, 2.723, 24.206], [6.692, 5.502, 18.525], [6.098, 4.479, 20.281], [10.108, 2.723, 15.846], [3.678, 6.245, 15.41], [8.329, 2.322, 14.423], [6.263, 6.212, 15.02], [2.909, 4.63, 16.861], [1.014, 0.883, 17.584], [1.306, 8.344, 16.641], [1.07, 7.961, 20.187], [4.628, 8.359, 17.056], [5.592, 9.766, 12.472], [4.649, 1.605, 16.114], [7.141, 8.007, 16.859], [2.719, 1.463, 20.023], [0.046, 10.226, 15.1], [1.671, 8.327, 14.215], [4.243, 1.309, 19.761], [5.996, 9.057, 17.093], [9.643, 3.045, 18.922], [4.636, 8.19, 14.068], [6.434, 4.533, 16.455]]}, "structure_after_r2SCAN": {"cell_angstrom": [10.5, 10.5, 30.0], "elements": "O O Si O Si O O O O O Si Si O O O O O O O Si O O Si O O O O O Si O O O O Si O Si O Si O O Si O O O Si O O O Si O Si Si Si Si Si O O O O O O O O O Si Si Si Si O Si O Si Hf O O O Hf Hf O O O O O O Hf Hf O O O O O O O O O O O O O O O Hf Hf O O Hf Hf O O Hf Hf O O O Hf O O Hf Hf Hf O Hf O O O O O Hf O O Hf Hf O Hf O O O O Hf Hf O O Hf Hf O Y O O Y O Y O O O O Y Y O O O O P P O O Y", "tags": "0001001101111000001110110011010100000101011001001011111111001111100000001122122121212221211112212222221121111222212211221121211222112111121211121111111111111111111111", "positions_angstrom": [[3.497, 2.172, 6.463], [4.709, 10.22, 8.79], [0.591, 2.062, 8.825], [7.463, 2.568, 9.572], [2.102, 1.363, 6.473], [1.678, 7.81, 5.365], [0.686, 2.11, 10.428], [3.517, 3.499, 11.966], [9.574, 1.588, 8.481], [8.7, 0.422, 10.628], [7.0, 4.056, 9.93], [9.623, 5.149, 11.456], [5.818, 4.121, 11.017], [1.025, 2.388, 5.808], [9.637, 4.157, 6.556], [4.038, 8.484, 6.017], [7.383, 0.137, 8.432], [5.687, 0.768, 6.623], [4.803, 8.247, 10.971], [4.424, 4.759, 11.526], [9.251, 6.375, 12.552], [10.448, 8.305, 9.098], [4.704, 0.994, 9.817], [10.414, 5.976, 10.322], [1.365, 6.654, 7.746], [8.922, 6.267, 8.177], [8.329, 7.589, 10.41], [2.337, 7.862, 10.012], [2.509, 8.99, 6.123], [9.41, 9.149, 12.303], [2.26, 10.498, 5.598], [3.348, 1.204, 10.732], [4.19, 7.248, 8.394], [8.236, 1.189, 9.3], [9.948, 6.637, 5.83], [6.011, 10.142, 7.764], [7.526, 5.428, 6.136], [3.897, 7.355, 10.009], [5.747, 3.474, 6.538], [2.24, 2.73, 15.55], [4.978, 2.168, 7.078], [9.256, 7.611, 15.107], [-0.033, 3.957, 12.163], [4.911, 2.234, 8.721], [9.001, 5.64, 6.685], [7.216, 7.788, 12.908], [5.216, 6.1, 6.498], [1.629, 1.094, 8.022], [0.436, 2.402, 11.97], [0.963, 3.523, 8.185], [4.521, 6.575, 14.144], [9.52, 7.038, 9.432], [0.001, 8.626, 15.04], [3.316, 1.903, 12.222], [8.538, 7.816, 11.99], [3.824, 5.762, 10.441], [4.607, 5.611, 12.883], [1.736, 1.904, 12.792], [6.573, 4.87, 8.591], [2.074, 9.091, 7.676], [7.511, 0.366, 13.086], [5.828, 0.695, 10.906], [9.758, 1.484, 12.682], [2.164, 6.4, 18.495], [8.828, 0.174, 12.193], [6.244, 4.941, 6.984], [4.938, 7.596, 7.026], [1.471, 7.997, 8.671], [6.199, 8.6, 7.298], [1.042, 6.544, 6.147], [1.518, 5.007, 5.863], [0.704, 3.779, 6.583], [9.055, 8.892, 20.166], [4.174, 0.205, 20.463], [5.645, 6.369, 22.532], [9.145, 3.846, 22.342], [5.696, 9.03, 20.187], [7.395, 5.253, 22.824], [7.391, 9.132, 24.278], [0.427, 5.575, 16.527], [5.645, 3.844, 22.34], [7.488, 4.83, 20.716], [2.145, 6.368, 22.534], [4.238, 1.149, 13.306], [3.894, 5.254, 22.824], [0.393, 0.006, 22.81], [7.398, 6.694, 24.344], [4.039, 2.676, 19.938], [9.144, 1.125, 22.524], [7.184, 7.663, 19.859], [4.296, 3.68, 17.111], [5.532, 10.141, 15.83], [9.353, 5.669, 18.667], [3.892, 9.133, 24.282], [3.895, 6.693, 24.347], [0.655, 5.247, 20.719], [5.642, 9.096, 22.328], [3.893, 3.88, 24.293], [9.145, 6.371, 22.522], [3.893, 1.438, 24.339], [9.145, 9.099, 22.326], [5.646, 7.843, 23.915], [0.887, 1.238, 15.471], [5.765, 9.646, 18.307], [2.145, 9.094, 22.328], [0.358, 7.119, 17.937], [9.342, 4.262, 20.21], [6.269, 2.49, 15.49], [9.131, 8.275, 18.221], [0.394, 5.254, 22.823], [9.145, 7.841, 23.909], [0.395, 3.88, 24.295], [0.394, 1.437, 24.341], [7.867, 4.412, 13.937], [2.145, 7.842, 23.915], [2.144, 1.12, 22.523], [8.119, 5.411, 16.402], [2.788, 8.562, 15.262], [9.145, 2.587, 23.922], [5.644, 2.586, 23.92], [8.276, 4.645, 10.76], [0.086, 1.528, 19.036], [7.393, 3.879, 24.296], [0.225, 2.768, 20.68], [2.143, 3.844, 22.339], [4.035, 7.925, 20.311], [1.121, 3.631, 18.346], [3.893, 0.004, 22.808], [0.39, 6.692, 24.344], [5.644, 1.121, 22.526], [7.912, 6.312, 14.338], [2.002, 3.631, 20.19], [7.394, 1.437, 24.343], [2.323, 7.021, 20.361], [2.55, 0.011, 15.351], [7.414, 10.124, 20.705], [-0.352, 0.012, 20.195], [0.393, 9.132, 24.281], [9.661, 4.168, 16.996], [7.394, 0.007, 22.809], [3.9, 0.976, 18.028], [3.507, 5.191, 20.647], [7.604, 6.82, 18.037], [2.144, 2.586, 23.918], [6.206, 5.42, 18.257], [5.479, 4.397, 19.952], [9.734, 2.71, 15.629], [3.336, 6.216, 15.204], [7.96, 2.294, 14.26], [5.945, 6.277, 14.888], [2.479, 4.63, 16.578], [0.598, 0.846, 17.325], [0.932, 8.38, 16.485], [0.492, 7.875, 19.983], [4.119, 8.372, 16.896], [5.504, 9.716, 12.443], [4.236, 1.576, 15.803], [6.624, 8.014, 16.745], [2.085, 1.421, 19.736], [-0.355, 10.197, 14.904], [1.231, 8.228, 14.061], [3.607, 1.239, 19.456], [5.489, 9.07, 16.898], [9.037, 2.95, 18.647], [4.283, 8.175, 13.884], [6.006, 4.474, 16.21]]}, "run_times": ["melt and quench of 2 cells with the learned potential PET-MAD, 64 runs (166 atoms): 2,109 to 5,119 s each on 4 vCPUs (AMD EPYC, Intel Xeon).", "r²SCAN relaxation, 128 runs (166 atoms): 110 to 1,414 s each on 16 vCPUs (AMD EPYC, Intel Xeon).", "HSE06 single point, 4 runs (166 atoms): 738 to 1,141 s each on 16 vCPUs (Intel Xeon)."]}